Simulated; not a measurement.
{"series": "Sn in Si", "what_changes": "the dopant's concentration, and with it the shape of its ordered array", "about": "These values are gathered from the members' own records, and the series may have further members that aren't given here. A pair of members is compared in the methods that have both. The methods disagree on it if two put it in opposite orders, each by more than any stated margin, and it's otherwise too close to tell if one is within that margin. Signs are counted likewise. A percentage is null where the mean size is within the margin. Agreement between methods doesn't show that they're right.", "quantities": [{"quantity": "free electrons for each dopant, with holes negative", "methods_and_checks": ["Plane-wave PAW calculations in VASP 6.6.1 (our patched build) of ordered supercells with the undoped lattice, on r²SCAN's structures (with rVV10 in a layered host), with no spin–orbit coupling. Our own script unfolds their bands onto the host's."], "members": [{"member": "0.463% of the Si sites (2.3×10²⁰ cm⁻³)", "r²SCAN": 0.0, "TASK": 0.0, "LAK": 0.0}, {"member": "0.781% of the Si sites (3.9×10²⁰ cm⁻³)", "HSE06": 0.0, "r²SCAN": 0.0, "TASK": 0.0, "LAK": 0.0}, {"member": "1.56% of the Si sites (7.7×10²⁰ cm⁻³)", "HSE06": 0.0, "r²SCAN": 0.0, "TASK": 0.0, "LAK": 0.0}, {"member": "1.85% of the Si sites (9.2×10²⁰ cm⁻³)", "HSE06": 0.0, "r²SCAN": 0.0, "TASK": 0.0, "LAK": 0.0}, {"member": "3.12% of the Si sites (1.5×10²¹ cm⁻³)", "HSE06": 0.0, "r²SCAN": 0.0, "TASK": 0.0, "LAK": 0.0}], "agreement": {"margin": 0.15, "all methods": {"on_each_member's_sign": {"agree": 0, "disagree": 0, "too_close_to_tell": 5}, "on_each_pair's_order": {"agree": 0, "disagree": 0, "too_close_to_tell": 10}}, "TASK against r²SCAN": {"on_each_member's_sign": {"agree": 0, "disagree": 0, "too_close_to_tell": 5}, "on_each_pair's_order": {"agree": 0, "disagree": 0, "too_close_to_tell": 10}, "mean_difference": 0.0, "mean_absolute_difference_as_percent_of_the_mean_size": null, "mean_absolute_difference_in_changes_between_members_as_percent_of_their_mean_size": null}, "LAK against r²SCAN": {"on_each_member's_sign": {"agree": 0, "disagree": 0, "too_close_to_tell": 5}, "on_each_pair's_order": {"agree": 0, "disagree": 0, "too_close_to_tell": 10}, "mean_difference": 0.0, "mean_absolute_difference_as_percent_of_the_mean_size": null, "mean_absolute_difference_in_changes_between_members_as_percent_of_their_mean_size": null}, "HSE06 against r²SCAN": {"on_each_member's_sign": {"agree": 0, "disagree": 0, "too_close_to_tell": 4}, "on_each_pair's_order": {"agree": 0, "disagree": 0, "too_close_to_tell": 6}, "mean_difference": 0.0, "mean_absolute_difference_as_percent_of_the_mean_size": null, "mean_absolute_difference_in_changes_between_members_as_percent_of_their_mean_size": null}}}, {"quantity": "the gap between the cell's own filled and empty bands, at the undoped lattice, in eV", "methods_and_checks": ["Plane-wave PAW calculations in VASP 6.6.1 (our patched build) of ordered supercells with the undoped lattice, on r²SCAN's structures (with rVV10 in a layered host), with no spin–orbit coupling. Our own script unfolds their bands onto the host's. It's over the k-points that were run, and counts the dopant's own bands. It's negative where they overlap, and isn't given where the carriers are clearly free or a band is partly filled."], "members": [{"member": "0.463% of the Si sites (2.3×10²⁰ cm⁻³)", "r²SCAN": 0.768, "TASK": 1.01, "LAK": 1.123}, {"member": "0.781% of the Si sites (3.9×10²⁰ cm⁻³)", "HSE06": 1.12, "r²SCAN": 0.759, "TASK": 1.002, "LAK": 1.111}, {"member": "1.56% of the Si sites (7.7×10²⁰ cm⁻³)", "HSE06": 1.101, "r²SCAN": 0.742, "TASK": 0.982, "LAK": 1.092}, {"member": "1.85% of the Si sites (9.2×10²⁰ cm⁻³)", "HSE06": 1.085, "r²SCAN": 0.72, "TASK": 0.96, "LAK": 1.066}, {"member": "3.12% of the Si sites (1.5×10²¹ cm⁻³)", "HSE06": 1.072, "r²SCAN": 0.716, "TASK": 0.954, "LAK": 1.061}], "agreement": {"margin": 0.01, "all methods": {"on_each_member's_sign": {"agree": 5, "disagree": 0}, "on_each_pair's_order": {"agree": 8, "disagree": 0, "too_close_to_tell": 2}}, "TASK against r²SCAN": {"on_each_member's_sign": {"agree": 5, "disagree": 0}, "on_each_pair's_order": {"agree": 8, "disagree": 0, "too_close_to_tell": 2}, "mean_difference": 0.241, "mean_absolute_difference_as_percent_of_the_mean_size": 32.5, "mean_absolute_difference_in_changes_between_members_as_percent_of_their_mean_size": 8.4}, "LAK against r²SCAN": {"on_each_member's_sign": {"agree": 5, "disagree": 0}, "on_each_pair's_order": {"agree": 8, "disagree": 0, "too_close_to_tell": 2}, "mean_difference": 0.35, "mean_absolute_difference_as_percent_of_the_mean_size": 47.2, "mean_absolute_difference_in_changes_between_members_as_percent_of_their_mean_size": 18.2}, "HSE06 against r²SCAN": {"on_each_member's_sign": {"agree": 4, "disagree": 0}, "on_each_pair's_order": {"agree": 5, "disagree": 0, "too_close_to_tell": 1}, "mean_difference": 0.36, "mean_absolute_difference_as_percent_of_the_mean_size": 49.1, "mean_absolute_difference_in_changes_between_members_as_percent_of_their_mean_size": 19.2}}}, {"quantity": "the change in the gap between the host's band edges, at the undoped lattice, in eV", "methods_and_checks": ["Plane-wave PAW calculations in VASP 6.6.1 (our patched build) of ordered supercells with the undoped lattice, on r²SCAN's structures (with rVV10 in a layered host), with no spin–orbit coupling. Our own script unfolds their bands onto the host's. None of these functionals has the carriers' dynamical screening, which narrows a real doped crystal's gap, and only the hybrid has part of their exchange. The gap's narrowing by carriers missed our check: for Si in β-Ga₂O₃ and Zn in GaAs, HSE06 gave only about 12% of that inferred from measurements, and the meta-GGAs about 5%. For 11 isovalent dopants in tetrahedral hosts and In₂O₃, HSE06's change of gap, with the lattice free, always had the measured sign, and a median error of 0.02 eV, or 18% (15 to 34% in the meta-GGAs). It missed our check on the differences between one host's dopants. The array's shape matters. For 147 dopants in two shapes of cell, scaled to one concentration, r²SCAN's change of gap differed by a median of 0.012 eV (28% of it), and for one in ten by over 0.04 eV, or more than its own size. The edges are the host's own, at Γ and at 0.83 of the way from Γ to X, and each is the mean of any states that the dopant splits, at one k-point of the cell. Its own states, a split-off one or another valley may lie further into the gap."], "members": [{"member": "0.463% of the Si sites (2.3×10²⁰ cm⁻³)", "r²SCAN": -0.01, "TASK": -0.011, "LAK": -0.012}, {"member": "0.781% of the Si sites (3.9×10²⁰ cm⁻³)", "HSE06": -0.023, "r²SCAN": -0.021, "TASK": -0.023, "LAK": -0.024}, {"member": "1.56% of the Si sites (7.7×10²⁰ cm⁻³)", "HSE06": -0.041, "r²SCAN": -0.037, "TASK": -0.042, "LAK": -0.045}, {"member": "1.85% of the Si sites (9.2×10²⁰ cm⁻³)", "HSE06": -0.064, "r²SCAN": -0.059, "TASK": -0.064, "LAK": -0.07}, {"member": "3.12% of the Si sites (1.5×10²¹ cm⁻³)", "HSE06": -0.07, "r²SCAN": -0.063, "TASK": -0.071, "LAK": -0.076}], "agreement": {"margin": 0.01, "all methods": {"on_each_member's_sign": {"agree": 4, "disagree": 0, "too_close_to_tell": 1}, "on_each_pair's_order": {"agree": 9, "disagree": 0, "too_close_to_tell": 1}}, "TASK against r²SCAN": {"on_each_member's_sign": {"agree": 4, "disagree": 0, "too_close_to_tell": 1}, "on_each_pair's_order": {"agree": 9, "disagree": 0, "too_close_to_tell": 1}, "mean_difference": -0.0042, "mean_absolute_difference_as_percent_of_the_mean_size": 11.1, "mean_absolute_difference_in_changes_between_members_as_percent_of_their_mean_size": 11.8}, "LAK against r²SCAN": {"on_each_member's_sign": {"agree": 4, "disagree": 0, "too_close_to_tell": 1}, "on_each_pair's_order": {"agree": 9, "disagree": 0, "too_close_to_tell": 1}, "mean_difference": -0.0074, "mean_absolute_difference_as_percent_of_the_mean_size": 19.5, "mean_absolute_difference_in_changes_between_members_as_percent_of_their_mean_size": 20.8}, "HSE06 against r²SCAN": {"on_each_member's_sign": {"agree": 4, "disagree": 0}, "on_each_pair's_order": {"agree": 5, "disagree": 0, "too_close_to_tell": 1}, "mean_difference": -0.0045, "mean_absolute_difference_as_percent_of_the_mean_size": 10.0, "mean_absolute_difference_in_changes_between_members_as_percent_of_their_mean_size": 10.8}}}, {"quantity": "the change in the gap once the lattice is free, in eV", "methods_and_checks": ["Plane-wave PAW calculations in VASP 6.6.1 (our patched build) of ordered supercells with the undoped lattice, on r²SCAN's structures (with rVV10 in a layered host), with no spin–orbit coupling. Our own script unfolds their bands onto the host's. None of these functionals has the carriers' dynamical screening, which narrows a real doped crystal's gap, and only the hybrid has part of their exchange. The gap's narrowing by carriers missed our check: for Si in β-Ga₂O₃ and Zn in GaAs, HSE06 gave only about 12% of that inferred from measurements, and the meta-GGAs about 5%. For 11 isovalent dopants in tetrahedral hosts and In₂O₃, HSE06's change of gap, with the lattice free, always had the measured sign, and a median error of 0.02 eV, or 18% (15 to 34% in the meta-GGAs). It missed our check on the differences between one host's dopants. The array's shape matters. For 147 dopants in two shapes of cell, scaled to one concentration, r²SCAN's change of gap differed by a median of 0.012 eV (28% of it), and for one in ten by over 0.04 eV, or more than its own size. The edges are the host's own, at Γ and at 0.83 of the way from Γ to X, and each is the mean of any states that the dopant splits, at one k-point of the cell. Its own states, a split-off one or another valley may lie further into the gap. To that is added the undoped host's change of gap, in r²SCAN, under the strain that would free the doped cell."], "members": [{"member": "0.463% of the Si sites (2.3×10²⁰ cm⁻³)", "r²SCAN": -0.005, "TASK": -0.007, "LAK": -0.008}, {"member": "0.781% of the Si sites (3.9×10²⁰ cm⁻³)", "HSE06": -0.015, "r²SCAN": -0.013, "TASK": -0.015, "LAK": -0.017}, {"member": "1.56% of the Si sites (7.7×10²⁰ cm⁻³)", "HSE06": -0.025, "r²SCAN": -0.022, "TASK": -0.026, "LAK": -0.029}, {"member": "1.85% of the Si sites (9.2×10²⁰ cm⁻³)", "HSE06": -0.045, "r²SCAN": -0.04, "TASK": -0.045, "LAK": -0.051}, {"member": "3.12% of the Si sites (1.5×10²¹ cm⁻³)", "HSE06": -0.039, "r²SCAN": -0.031, "TASK": -0.039, "LAK": -0.044}], "agreement": {"margin": 0.01, "all methods": {"on_each_member's_sign": {"agree": 4, "disagree": 0, "too_close_to_tell": 1}, "on_each_pair's_order": {"agree": 6, "disagree": 0, "too_close_to_tell": 4}}, "TASK against r²SCAN": {"on_each_member's_sign": {"agree": 4, "disagree": 0, "too_close_to_tell": 1}, "on_each_pair's_order": {"agree": 6, "disagree": 0, "too_close_to_tell": 4}, "mean_difference": -0.0042, "mean_absolute_difference_as_percent_of_the_mean_size": 18.9, "mean_absolute_difference_in_changes_between_members_as_percent_of_their_mean_size": 17.0}, "LAK against r²SCAN": {"on_each_member's_sign": {"agree": 4, "disagree": 0, "too_close_to_tell": 1}, "on_each_pair's_order": {"agree": 6, "disagree": 0, "too_close_to_tell": 4}, "mean_difference": -0.0076, "mean_absolute_difference_as_percent_of_the_mean_size": 34.2, "mean_absolute_difference_in_changes_between_members_as_percent_of_their_mean_size": 30.7}, "HSE06 against r²SCAN": {"on_each_member's_sign": {"agree": 4, "disagree": 0}, "on_each_pair's_order": {"agree": 3, "disagree": 0, "too_close_to_tell": 3}, "mean_difference": -0.0045, "mean_absolute_difference_as_percent_of_the_mean_size": 17.0, "mean_absolute_difference_in_changes_between_members_as_percent_of_their_mean_size": 22.2}}}, {"quantity": "the lattice's mean linear strain over the dopants' density, in Å³", "methods_and_checks": ["r²SCAN in VASP 6.6.1 (our patched build): the stress of an ordered supercell, relaxed at the undoped lattice, over the host's stiffness. Against measured lattices, for 17 dopants in Si, Ge, diamond, GaAs, GaSb and two oxides, the median error in the strain over the dopants' density was 0.25 Å³, or 9%, with every sign right, which passed our check. In those oxides, Nb's in SrTiO₃ was 1% too large, and Sn's in In₂O₃ 37% too small. It has no layered host."], "members": [{"member": "0.463% of the Si sites (2.3×10²⁰ cm⁻³)", "r²SCAN": 3.95}, {"member": "0.781% of the Si sites (3.9×10²⁰ cm⁻³)", "r²SCAN": 4.01}, {"member": "1.56% of the Si sites (7.7×10²⁰ cm⁻³)", "r²SCAN": 4.01}, {"member": "1.85% of the Si sites (9.2×10²⁰ cm⁻³)", "r²SCAN": 4.08}, {"member": "3.12% of the Si sites (1.5×10²¹ cm⁻³)", "r²SCAN": 4.01}]}]}